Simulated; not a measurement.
{"formula": "EuSi6", "space_group": "Cmcm", "property": "surface energy and work function", "of": {"face": "(1 1 0)", "termination": "2 Si, with 2 Si at 0.91 Å and Eu at 1.04 Å beneath it as cut"}, "method": {"name": "r²SCAN on a slab", "program": "dft", "known_error": "In our r²SCAN tests on four faces of Fe and Ni, work functions were 0.25 to 1.0 eV too low, and Fe's mean surface energy matched measurement; other magnets' are untested."}, "notes": ["The slab was started in the crystal's magnetic order, and no other was tried at the face.", "The surface stress is rough: in our test on one face of a metal, it went from 0.8 to 1.9 N/m with the mesh and the thickness.", "The moments are sizes, for each element's outermost atoms, however deep those lie. Each is within a sphere whose radius is about 0.4 of its atom's shortest bond, so a change in that bond at the face changes the value by that alone.", "The cut parts a slightly buckled plane of atoms, and a face that ends in the whole plane can have very different values.", "The cut breaks 24.7 Eu–Si (3.31 to 3.53 Å) and 12.3 Si–Si (2.39 to 2.43 Å) bonds per nm², for the two new faces together.", "The slab is bare and stoichiometric. A learned potential (PET-OMat) chose its cut and starting positions, from which r²SCAN relaxed it. A reconstruction may have been missed, and no other thickness was tried.", "The remaining notes are on the crystal's structure and ground state.", "r²SCAN puts Eu's filled 4f levels too high, which narrows the gap of a compound of divalent Eu or closes it, and its volume can be 5% too small.", "r²SCAN can choose the wrong magnetic order in a metal."], "caution": "The crystal's structure or ground state is in some doubt; see the notes after the results.", "structure": {"cell": {"a": 4.424, "b": 10.255, "c": 11.62}, "sites": [["Eu", "4c", 0, 0.2225, 0.25], ["Si", "8f", 0, 0.0593, 0.6485], ["Si", "8f", 0, 0.2536, 0.5389], ["Si", "8f", 0, 0.4772, 0.6016]], "relaxed_in": "r²SCAN", "starting_structure": "a calculated one from the Materials Project", "slab": {"atoms": 42, "thickness_A": 12.2, "surface_cell": {"a": 5.58, "b": 11.62, "gamma": 90.0}}}, "values": {"surface_energy_J_per_m2": 0.78, "work_function_eV": 3.95, "tensile_surface_stress_averaged_over_directions_N_per_m": 0.0, "outer_atoms_move_out_from_slab_middle_A": {"Si": -0.47}, "moment_within_spheres_of_topmost_atoms_μB": {"Eu": 6.85}, "their_moment_within_spheres_in_the_crystal_μB": {"Eu": 6.84}}, "ground_state": {"method": "r²SCAN", "program": "dft", "energy_above_hull_meV_per_atom": 146, "magnetic_order": "ferromagnetic", "kind_of_order_is_decided_in_this_method": false}, "notes_on_the_results": {"notes": ["Relaxing forms new Si–Si bonds of 2.26 Å in place of severed ones.", "Another cut of this face gives 0.71 J/m².", "The remaining notes are on the crystal's structure and ground state.", "The magnetic order is undecided, since the lowest states are too close to rank with confidence."]}, "run_times": {"this_property": ["The learned potential PET-OMat, first guess at the structure, which DFT may not use (14 atoms): 9 s on 4 vCPUs (Intel Xeon).", "The learned potential PET-OMat, screening and relaxations of candidate slabs, 3 runs (at most 96 atoms): from 29 s (1 face) to 4.8 min (14 faces) on 16 vCPUs (AMD EPYC), summing to 5.9 min.", "r²SCAN relaxation in a fixed cell, 5 runs (spin-polarised, cell with vacuum): from 47 s (14 atoms, 81 k-points, 7 steps) to 3.1 min (70 atoms, 16 k-points, 9 steps) on 16 vCPUs, summing to 9.7 min.", "r²SCAN single point, 9 runs (spin-polarised): from 24 s (14 atoms, 1,014 k-points) to 3.7 min (70 atoms, 30 k-points, cell with vacuum) on 16 vCPUs, summing to 12 min.", "Together these used 7.3 vCPU-hours.", "These runs were for 5 cuts of its faces together."]}}